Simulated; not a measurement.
{"formula": "Sc2Se", "space_group": "Cmcm", "property": "orbital make-up of the electronic states", "method": {"name": "r²SCAN, with Löwdin's projections of the states", "program": "our DFT code", "known_error": "In our tests on 61 crystals, our DFT code and VASP agreed within 0.05 eV on a centre and 1 point on a share nine times in ten, but another choice of orbitals often changes a share by 10 to 60% of itself, and typically moves a centre by 0.1 eV, or by 0.3 for an early metal's d and 0.7 for a metal's p."}, "notes": ["Our DFT code projects the states on free atoms' orbitals, made orthogonal by Löwdin's method, and our own script averages over energy, so counts and shares are approximate.", "A shell's centre is the mean energy of the middle 80% of its filled states, over all its element's atoms, and its marks are the means around their 10% and 90% points. Its count includes its share of the bonds, so a formally empty shell has one too.", "Energies are from the Fermi level, and states are counted down to −17 eV. A shell may have gaps between its marks, so its centre is a mean and needn't be a level. Weight in a distant band can pull a mark far out, and the centre too.", "Densities of states are of both spins, and are converged to about 5%, except beside narrow peaks and in dips. Those at the Fermi level are averaged over about 0.1 eV, so beside a steep edge they take in its tail.", "The rest of the states lies in shells that aren't named, such as most elements' outer s, or in no orbital, as between the atoms. Most metals' empty p shells aren't projected on, so their neighbours' counts and shares take in part of that weight.", "The d shell of Sc is wide enough to take in part of the neighbours' states, so its weight in the filled states and at the Fermi level can be too high.", "These states are calculated without spin–orbit coupling, which would split Se 4p."], "caution": "The crystal's structure or ground state is in some doubt; see the notes after the results.", "structure": {"cell": {"a": 3.615, "b": 13.735, "c": 5.441}, "sites": [["Sc", "4c", 0, 0.0537, 0.25], ["Sc", "4c", 0, 0.3474, 0.25], ["Se", "4c", 0, 0.697, 0.25]], "relaxed_in": "r²SCAN", "starting_structure": "a calculated one from the Alexandria database"}, "values": {"filled_shells": {"Sc 3d": {"electrons_per_atom": 1.8, "centre_eV": -1.45, "lower_mark_eV": -5.9, "upper_mark_eV": -0.2}, "Se 4p": {"electrons_per_atom": 4.8, "centre_eV": -4.54, "lower_mark_eV": -6.0, "upper_mark_eV": -2.9}}, "states_at_the_fermi_level_per_eV_per_atom": 0.74, "mean_states_per_eV_per_atom_in_ranges_from_the_fermi_level": {"−1.5 to 0 eV": 0.73, "−0.3 to 0 eV": 1.04, "0 to 0.3 eV": 0.58, "0 to 1.5 eV": 0.81}, "shares_at_the_fermi_level_percent": {"Sc 3d": 88, "Se 4p": 3, "the rest": 9}, "states_at_the_fermi_level_per_eV_per_atom_of_its_element": {"Sc 3d": 0.97, "Se 4p": 0.074}}, "ground_state": {"method": "r²SCAN", "program": "our DFT code", "energy_above_hull_meV_per_atom": 59, "magnetic_order": "none"}, "notes_on_the_results": {"notes": ["Within 1.5 eV of the Fermi level the density of states, per eV and atom and averaged over about 0.1 eV, is highest (1.90) at the upper end of that range. Within 1.5 eV of the Fermi level it is lowest (0.32) at −1.15 eV.", "The remaining notes are on the crystal's structure and ground state.", "Another structure of this formula, one built by analogy with a form of Sc₂Te, in space group Pnma, lies 34 meV per atom below the crystal."]}, "run_times": {"this_property": ["Our DFT code, r²SCAN single point with density of states (6 atoms, 700 k-points, 4,332-point k-mesh for the density of states): 24 s on 16 vCPUs (AMD EPYC)."]}}